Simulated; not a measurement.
{"formula": "BaAcAlSe4", "space_group": "P2_1/m", "property": "orbital make-up of the electronic states", "method": {"name": "r²SCAN+rVV10, with Löwdin's projections of the states", "program": "our DFT code", "known_error": "In our tests on 61 crystals, our DFT code and VASP agreed within 0.05 eV on a centre and 1 point on a share nine times in ten, but another choice of orbitals often changes a share by 10 to 60% of itself, and typically moves a centre by 0.1 eV, or by 0.3 for an early metal's d and 0.7 for a metal's p."}, "notes": ["Our DFT code projects the states on free atoms' orbitals, made orthogonal by Löwdin's method, and our own script averages over energy, so counts and shares are approximate.", "A shell's centre is the mean energy of the middle 80% of its filled states, over all its element's atoms, and its marks are the means around their 10% and 90% points. Its count includes its share of the bonds, so a formally empty shell has one too.", "Energies are from the valence-band top, and states are counted down to −12 eV, or −17 for Ba 5p, Al 3p, Ac 6d and Se 4p. A shell may have gaps between its marks, so its centre is a mean and needn't be a level. Weight in a distant band can pull a mark far out, and the centre too.", "The shares of the highest filled and the lowest empty state are means over any states that are degenerate with them. Those within 0.3 eV can differ, since a flatter band nearby can outweigh that state.", "The rest of the states lies in shells that aren't named, such as most elements' outer s, or in no orbital, as between the atoms. Most metals' empty p shells aren't projected on, so their neighbours' counts and shares take in part of that weight.", "The empty d shell of Ba is projected on for the shares, and not for the counts.", "The d shells of Ba and Ac are wide enough to take in part of the neighbours' states, so their weight in the filled states can be too high.", "The f shell of Ac is empty in the free atom, so its count is mixed in from other states, and its weight in the filled states depends much on the projection.", "These states are calculated without spin–orbit coupling, which would split Ba 5p and Se 4p.", "The remaining notes are on the crystal's structure and ground state.", "The gap in r²SCAN+rVV10 is typically 20 to 30% too narrow, by our tests."], "structure": {"cell": {"a": 7.009, "b": 7.013, "c": 8.909, "beta": 108.11}, "sites": [["Ba", "2e", 0.233, 0.25, 0.4322], ["Al", "2e", 0.7196, 0.25, 0.8048], ["Ac", "2e", 0.2725, 0.25, 0.9459], ["Se", "2e", 0.9056, 0.25, 0.0778], ["Se", "2e", 0.915, 0.25, 0.6316], ["Se", "4f", 0.4917, 0.5084, 0.7537]], "relaxed_in": "r²SCAN+rVV10", "starting_structure": "a calculated one from the Alexandria database"}, "values": {"filled_shells": {"Ba 5p": {"electrons_per_atom": 6.0, "centre_eV": -12.9, "lower_mark_eV": -13.3, "upper_mark_eV": -11.9}, "Al 3p": {"electrons_per_atom": 1.8, "centre_eV": null, "lower_mark_eV": null, "upper_mark_eV": -2.2}, "Ac 6d": {"electrons_per_atom": 1.8, "centre_eV": null, "lower_mark_eV": null, "upper_mark_eV": -1.2}, "Ac 5f": {"electrons_per_atom": 0.4, "centre_eV": -2.26, "lower_mark_eV": -8.5, "upper_mark_eV": -0.8}, "Se 4p": {"electrons_per_atom": 4.8, "centre_eV": -2.03, "lower_mark_eV": -4.0, "upper_mark_eV": -0.9}}, "shares_within_0.3_eV_of_the_valence_band_top_percent": {"Se 4p": 93, "Ac 5f": 1, "Ac 6d": 1, "Ba 5d": 1, "Al 3p": 1, "the rest": 3}, "shares_within_0.3_eV_of_the_conduction_band_bottom_percent": {"Ac 6d": 47, "Ba 5d": 34, "Se 4p": 7, "Al 3p": 3, "Ac 5f": 2, "the rest": 8}, "shares_of_the_highest_filled_state_percent": {"Se 4p": 95, "Ac 6d": 2, "Ba 5d": 1, "Al 3p": 1, "the rest": 2}, "shares_of_the_lowest_empty_state_percent": {"Ac 6d": 48, "Ba 5d": 36, "Se 4p": 6, "Al 3p": 2, "Ac 5f": 1, "the rest": 7}}, "ground_state": {"method": "r²SCAN+rVV10", "program": "our DFT code", "energy_above_hull_meV_per_atom": 8, "magnetic_order": "none"}, "notes_on_the_results": {"notes": ["Part of Al 3p lies far down, among the s bands, which pull its lower mark down to −13.1 eV, and can pull its centre too, which comes out at −6.10 eV, so neither is given as a value.", "Part of Ac 6d lies far down, among the s bands, which pull its lower mark down to −12.3 eV, and can pull its centre too, which comes out at −3.63 eV, so neither is given as a value.", "The highest energy at which Ba 5p holds most of the states is −12.70 eV, with no empty range between that and the next filled states."]}, "run_times": {"this_property": ["Our DFT code, r²SCAN+rVV10 single point with density of states, 2 runs (14 atoms, 48 k-points, 504-point k-mesh for the density of states): 95 s to 2.2 min each on 16 vCPUs (Intel Xeon).", "Of these, the runs added for the analysis of the shells (methods run: r²SCAN+rVV10) used 35 vCPU-minutes.", "Of these, the runs added for the analysis of the band edges (methods run: r²SCAN+rVV10) used 25 vCPU-minutes.", "A calculation may also rest on runs that weren't added for it."]}}